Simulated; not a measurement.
{"formula": "ScOs2", "space_group": "P6_3/mmc", "property": "magnetic order and moments", "units": {"net spin moment": "μB per formula unit", "spin moment of Os": "μB"}, "notes": ["An atom's calculated moment is the spin within a sphere whose radius is about 0.4 of its shortest bond. That isn't what is measured: in an ionic crystal it leaves out part of the ion's spin, a tenth in one test. So no difference from a measured moment is worked out.", "A ground state's magnetic order is among collinear orders.", "A ground state's net spin moment is of the spins alone.", "A ground state's spin moment of Os is of the spin within an atomic sphere.", "A hybrid's magnetic order is among a few collinear orders from r²SCAN's search.", "The starting structure is a calculated one from the Materials Project, with 12 atoms in the primitive cell.", "Each ground state has the lowest of a few collinear magnetic orders, which needn't be the real crystal's.", "A method without structure_from relaxed the crystal itself. Its time sums all of its runs on this crystal, with any search of magnetic orders. A method with structure_from starts from that ground state, whose runs its time leaves out, and so does one with relaxed_again_from, which then relaxes the crystal by its own method. Runs on elements and free atoms, which many crystals share, are mostly left out too. Machines differ, so like runs' times can differ severalfold. K-points are counted before symmetry."], "calculated": {"the local density approximation": [{"method": "LDA", "program": "our DFT code", "values": {"magnetic order": "none", "net spin moment": 0.0, "spin moment of Os": 0.0}, "vCPU_hours": 0.18, "longest_run": "Our DFT code, LDA single point (12 atoms, 245 k-points, spin-polarised, light settings): 18 s on 4 vCPUs (AMD EPYC)"}], "GGAs": [{"method": "AM05", "program": "VASP 6.6.1", "values": {"magnetic order": "none", "net spin moment": 0.0, "spin moment of Os": 0.0}}, {"method": "BLYP", "program": "our DFT code", "values": {"magnetic order": "none", "net spin moment": 0.0, "spin moment of Os": 0.0}, "vCPU_hours": 0.4, "longest_run": "Our DFT code, BLYP single point (12 atoms, 196 k-points, spin-polarised, light settings): 32 s on 4 vCPUs (AMD EPYC)"}, {"method": "PBE", "program": "VASP 6.6.1", "values": {"magnetic order": "none", "net spin moment": 0.0, "spin moment of Os": 0.0}}, {"method": "PBE", "program": "our DFT code", "values": {"magnetic order": "none", "net spin moment": 0.0, "spin moment of Os": 0.0}, "vCPU_hours": 0.39, "longest_run": "Our DFT code, PBE single point (12 atoms, 196 k-points, spin-polarised, light settings): 26 s on 4 vCPUs (AMD EPYC)"}, {"method": "PBEsol", "program": "our DFT code", "values": {"magnetic order": "none", "net spin moment": 0.0, "spin moment of Os": 0.0}, "vCPU_hours": 0.57, "longest_run": "Our DFT code, PBEsol single point (12 atoms, 245 k-points, spin-polarised, light settings): 36 s on 16 vCPUs (Intel Xeon)"}, {"method": "PBEsol", "program": "VASP 6.6.1", "values": {"magnetic order": "none", "net spin moment": 0.0, "spin moment of Os": 0.0}}, {"method": "revPBE", "program": "our DFT code", "values": {"magnetic order": "none", "net spin moment": 0.0, "spin moment of Os": 0.0}, "vCPU_hours": 0.65, "longest_run": "Our DFT code, revPBE single point (24 atoms, 96 k-points, spin-polarised, light settings): 42 s on 16 vCPUs (Intel Xeon)"}, {"method": "RPBE", "program": "our DFT code", "values": {"magnetic order": "none", "net spin moment": 0.0, "spin moment of Os": 0.0}, "vCPU_hours": 0.86, "longest_run": "Our DFT code, RPBE single point (24 atoms, 96 k-points, spin-polarised, light settings): 73 s on 16 vCPUs (Intel Xeon)"}], "GGAs with dispersion forces": [{"method": "BEEF-vdW", "program": "VASP 6.6.1", "values": {"magnetic order": "none", "net spin moment": 0.0, "spin moment of Os": 0.0}}, {"method": "optB86b-vdW", "program": "VASP 6.6.1", "values": {"magnetic order": "none", "net spin moment": 0.0, "spin moment of Os": 0.0}}, {"method": "optB88-vdW", "program": "VASP 6.6.1", "values": {"magnetic order": "none", "net spin moment": 0.0, "spin moment of Os": 0.0}}, {"method": "PBE+D3", "program": "our DFT code", "values": {"magnetic order": "none", "net spin moment": 0.0, "spin moment of Os": 0.0}, "vCPU_hours": 0.67, "longest_run": "Our DFT code, PBE+D3 single point (12 atoms, 245 k-points, spin-polarised, light settings): 37 s on 16 vCPUs (Intel Xeon)"}, {"method": "rev-vdW-DF2", "program": "VASP 6.6.1", "values": {"magnetic order": "none", "net spin moment": 0.0, "spin moment of Os": 0.0}}, {"method": "revPBE+D3", "program": "our DFT code", "values": {"magnetic order": "none", "net spin moment": 0.0, "spin moment of Os": 0.0}, "vCPU_hours": 0.4, "longest_run": "Our DFT code, revPBE+D3 single point (12 atoms, 245 k-points, spin-polarised, light settings): 20 s on 4 vCPUs (AMD EPYC)"}, {"method": "rVV10", "program": "VASP 6.6.1", "values": {"magnetic order": "none", "net spin moment": 0.0, "spin moment of Os": 0.0}}, {"method": "vdW-DF-cx", "program": "VASP 6.6.1", "values": {"magnetic order": "none", "net spin moment": 0.0, "spin moment of Os": 0.0}}, {"method": "vdW-DF2", "program": "VASP 6.6.1", "values": {"magnetic order": "none", "net spin moment": 0.0, "spin moment of Os": 0.0}}, {"method": "vdW-DF3-opt2", "program": "VASP 6.6.1", "values": {"magnetic order": "none", "net spin moment": 0.0, "spin moment of Os": 0.0}}], "meta-GGAs": [{"method": "LAK", "program": "VASP 6.6.1", "qualified_as": {"magnetic order": "undecided"}, "values": {"magnetic order": "ferromagnetic", "net spin moment": 0.24, "spin moment of Os": 0.17}}, {"method": "MS2", "program": "VASP 6.6.1", "values": {"magnetic order": "none", "net spin moment": 0.0, "spin moment of Os": 0.0}}, {"method": "revTPSS", "program": "VASP 6.6.1", "values": {"magnetic order": "none", "net spin moment": 0.0, "spin moment of Os": 0.0}}, {"method": "r²SCAN", "program": "our DFT code", "values": {"magnetic order": "none", "net spin moment": 0.0, "spin moment of Os": 0.0}, "vCPU_hours": 0.9, "longest_run": "Our DFT code, r²SCAN single point (12 atoms, 196 k-points, spin-polarised, light settings): 40 s on 4 vCPUs (AMD EPYC)"}, {"method": "r²SCAN", "program": "VASP 6.6.1", "values": {"magnetic order": "none", "net spin moment": 0.0, "spin moment of Os": 0.0}}, {"method": "r²SCAN", "program": "ABINIT 10.8.3", "values": {"magnetic order": "none", "net spin moment": 0.0, "spin moment of Os": 0.0}}, {"method": "r²SCAN+D3", "program": "our DFT code", "values": {"magnetic order": "none", "net spin moment": 0.0, "spin moment of Os": 0.0}, "vCPU_hours": 0.66, "longest_run": "Our DFT code, r²SCAN+D3 single point (24 atoms, 120 k-points, spin-polarised, light settings): 33 s on 16 vCPUs (AMD EPYC)"}, {"method": "r²SCAN+D4", "program": "our DFT code", "values": {"magnetic order": "none", "net spin moment": 0.0, "spin moment of Os": 0.0}, "vCPU_hours": 0.98, "longest_run": "Our DFT code, r²SCAN+D4 single point (12 atoms, 196 k-points, spin-polarised, light settings): 61 s on 16 vCPUs (Intel Xeon)"}, {"method": "r²SCAN+rVV10", "program": "our DFT code", "values": {"magnetic order": "none", "net spin moment": 0.0, "spin moment of Os": 0.0}, "vCPU_hours": 0.88, "longest_run": "Our DFT code, r²SCAN+rVV10 single point (24 atoms, 120 k-points, spin-polarised, light settings): 32 s on 16 vCPUs (AMD EPYC)"}, {"method": "SCAN", "program": "VASP 6.6.1", "values": {"magnetic order": "none", "net spin moment": 0.0, "spin moment of Os": 0.0}}], "hybrid functionals": [{"method": "B3LYP", "program": "our DFT code", "qualified_as": {"magnetic order": "its energy against the other sort of order wasn't established"}, "values": {"magnetic order": "ferromagnetic", "net spin moment": 0.47, "spin moment of Os": 0.24}, "vCPU_hours": 6.6, "longest_run": "Our DFT code, B3LYP relaxation (12 atoms, 75 k-points, spin-polarised, 6 steps): 7.6 min on 16 vCPUs (AMD EPYC)"}, {"method": "HSE06", "program": "our DFT code", "qualified_as": {"magnetic order": "its energy against the other sort of order wasn't established"}, "values": {"magnetic order": "ferromagnetic", "net spin moment": 0.4, "spin moment of Os": 0.21}, "vCPU_hours": 6.5, "longest_run": "Our DFT code, HSE06 relaxation (12 atoms, 75 k-points, spin-polarised, 7 steps): 7.1 min on 16 vCPUs (AMD EPYC)"}, {"method": "HSE06", "program": "VASP 6.6.1", "values": {"magnetic order": "none", "net spin moment": 0.0, "spin moment of Os": 0.0}}, {"method": "HSE06+D3", "program": "our DFT code", "qualified_as": {"magnetic order": "its energy against the other sort of order wasn't established"}, "values": {"magnetic order": "ferromagnetic", "net spin moment": 0.39, "spin moment of Os": 0.2}, "vCPU_hours": 6.3, "longest_run": "Our DFT code, HSE06+D3 relaxation (12 atoms, 75 k-points, spin-polarised, 7 steps): 11 min on 16 vCPUs (AMD EPYC)"}, {"method": "HSEsol", "program": "our DFT code", "qualified_as": {"magnetic order": "its energy against the other sort of order wasn't established"}, "values": {"magnetic order": "ferromagnetic", "net spin moment": 0.39, "spin moment of Os": 0.2}, "vCPU_hours": 11, "longest_run": "Our DFT code, HSEsol relaxation (12 atoms, 75 k-points, spin-polarised, 8 steps): 23 min on 16 vCPUs (Intel Xeon)"}, {"method": "PBE0", "program": "our DFT code", "qualified_as": {"magnetic order": "its energy against the other sort of order wasn't established"}, "values": {"magnetic order": "ferromagnetic", "net spin moment": 0.73, "spin moment of Os": 0.4}, "vCPU_hours": 5.6, "longest_run": "Our DFT code, PBE0 relaxation (12 atoms, 75 k-points, spin-polarised, 5 steps): 7.4 min on 16 vCPUs (AMD EPYC)"}, {"method": "r²SCAN0", "program": "our DFT code", "qualified_as": {"magnetic order": "its energy against the other sort of order wasn't established"}, "values": {"magnetic order": "ferromagnetic", "net spin moment": 0.96, "spin moment of Os": 0.71}, "vCPU_hours": 11, "longest_run": "Our DFT code, r²SCAN0 relaxation (12 atoms, 75 k-points, 8 steps): 14 min on 16 vCPUs (Intel Xeon)"}, {"method": "r²SCANh", "program": "our DFT code", "qualified_as": {"magnetic order": "its energy against the other sort of order wasn't established"}, "values": {"magnetic order": "ferromagnetic", "net spin moment": 0.41, "spin moment of Os": 0.23}, "vCPU_hours": 4.9, "longest_run": "Our DFT code, r²SCANh relaxation (12 atoms, 75 k-points, spin-polarised, 5 steps): 6.0 min on 16 vCPUs (AMD EPYC)"}]}, "without_a_value": [{"methods": ["r²SCAN-L in VASP"], "why": "Our set-up doesn't run it."}, {"methods": ["OFR2 in VASP"], "why": "Our set-up doesn't run it."}]}